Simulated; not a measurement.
{"formula": "LiAlSi2O6", "space_group": "C2/c", "property": "relaxed structure and ground state", "method": {"name": "revPBE+D3", "program": "dft", "in_general": "The crystal is relaxed with density functional theory in a plane-wave PAW code, using revPBE+D3, with spin. That is revPBE, a GGA functional, with the D3(BJ) correction for dispersion forces. DFT starts from a learned potential's guess (PET-MAD or PET-OMat) where that lies near the starting structure, and from the starting structure too where the guess goes far. A few collinear magnetic orders are tried wherever a moment survives, and the relaxation keeps the starting symmetry unless such an order lowers it. All this is at 0 K, for perfectly ordered crystals, without zero-point energy, spin–orbit coupling or a Hubbard U."}, "values": {"volume_Å3_per_atom": 9.79, "density_g_per_cm3": 3.16, "formation_energy_eV_per_atom": -2.752, "band_gap_eV": 5.7, "least_direct_gap_eV": 5.81, "magnetic_order": "none"}, "structure": {"cell": {"a": 9.515, "b": 8.38, "c": 5.234, "beta": 110.25}, "sites": [["Li", "4e", 0, 0.2244, 0.25], ["Al", "4e", 0, 0.5923, 0.25], ["Si", "8f", 0.2066, 0.0943, 0.7423], ["O", "8f", 0.1084, 0.4151, 0.1428], ["O", "8f", 0.1367, 0.2697, 0.7003], ["O", "8f", 0.1422, 0.0165, 0.4354]], "relaxed_in": "revPBE+D3", "starting_structure": "a measured one from the Crystallography Open Database", "before_relaxation": {"space_group": "C2/c", "cell": {"a": 9.462, "b": 8.392, "c": 5.221, "beta": 110.18}, "sites": [["Li", "4e", 0, 0.2253, 0.25], ["Al", "4e", 0, 0.5933, 0.25], ["Si", "8f", 0.2059, 0.0935, 0.7441], ["O", "8f", 0.1097, 0.4177, 0.1406], ["O", "8f", 0.1353, 0.2671, 0.6995], ["O", "8f", 0.1434, 0.0133, 0.4417]]}}, "measured": ["Measured at 293 K: a = 9.462 Å, b = 8.392 Å, c = 5.221 Å and β = 110.18° (Acta Crystallographica B, 1999; COD 2003129). The relaxed volume is 0.6% larger. In the measured cell, the relaxed fractional coordinates put every atom within 0.05 Å of its measured place."], "notes_on_the_results": {"notes": ["Relaxed LiAlSi₂O₆: space group C2/c, 20 atoms in the primitive cell, 9.79 Å³ per atom, 3.16 g/cm³", "Neighbours: Li has 6 O (2 at 2.08, 2 at 2.21 and 2 at 2.30 Å). Al has 6 O (2 at 1.82, 2 at 1.96 and 2 at 2.00 Å) [AlO₆ octahedron, angles 79 to 101°]. Si has 4 O (1 at 1.60, 2 at 1.64 and 1 at 1.65 Å) [SiO₄ tetrahedron, angles 104 to 116°]. O1 has 1 Si at 1.65 Å, 2 Al at 1.96 and 2.00 Å and 1 Li at 2.08 Å. O2 has 1 Si at 1.60 Å, 1 Al at 1.82 Å (Si–O–Al 148°) and 1 Li at 2.30 Å. O3 has 2 Si at 1.64 Å (137° apart) and 1 Li at 2.21 Å. The shortest Li–Si distance is 2.86 Å, Li–Al 3.03 Å, Al–Al 3.04 Å, Si–Si 3.06 Å and Al–Si 3.12 Å.", "Formation energy: −2.752 eV per atom, from bcc Li (space group Im-3m), fcc Al (space group Fm-3m), Si (space group Fd-3m) and O₂ molecules.", "Magnetism: no moments survive from a start with parallel spins.", "Band gap (revPBE+D3): 5.70 eV, indirect, from the zone-boundary point k = (1, 0, 0) to Γ. The least direct gap is 5.81 eV, at Γ. Here k is in the reciprocal axes of the conventional cell."]}, "run_times": {"this_calculation": ["revPBE+D3 single point, 2 runs (20 atoms): 14 s (48 k-points, spin-polarised) and 14 s (224 k-points) on 4 vCPUs (Intel Xeon).", "revPBE+D3 relaxation (20 atoms, 48 k-points, 9 steps): 34 s on 4 vCPUs (Intel Xeon).", "revPBE+D3 single point with band energies (20 atoms, 48 k-points, bands at 105 k-points): 4 s on 16 vCPUs (AMD EPYC).", "revPBE+D3 single point with band energies (20 atoms, 48 k-points, bands at 10 k-points): 6 s on 4 vCPUs (Intel Xeon).", "s-dftd3, D3 dispersion energies at several volumes (20 atoms): 2 s on 4 vCPUs (AMD EPYC).", "Together these used 5.7 vCPU-minutes."]}}